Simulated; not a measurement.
{"formula": "Rh3PdSb2", "space_group": "Pmc2_1", "property": "Mössbauer parameters", "of": {"nucleus": "121Sb"}, "method": {"name": "r²SCAN", "program": "dft", "known_error": "In our tests its isomer shifts missed 16 measured ones by 0.5 mm/s on average, and its quadrupole couplings missed 83 measured ones of various elements, three of them Sb's, by 10% in the median."}, "notes": ["The parameters are for atoms at rest. Velocities are for the γ ray of 37.13 keV. The coupling is eQVzz, for the ground level's tabulated quadrupole moment Q of −543 mb (Stone, IAEA, INDC(NDS)-0833, 2021). A site's number counts its element's sites in the structure's order.", "The isomer shift is against InSb, from the density at the nucleus by a straight line that is fitted to the measured shifts of 16 sites. In our tests that line put InSb itself at +0.47 mm/s, and not at zero. How well it ranks similar crystals hasn't been tested.", "Spin–orbit coupling is left out, which can move the gradients at and beside Sb. In our tests it moved some heavy elements' by next to nothing, and Bi's in Bi₂Se₃ by over half."], "structure": {"cell": {"a": 4.145, "b": 7.951, "c": 6.012}, "sites": [["Rh", "2a", 0, 0.0619, 0], ["Rh", "2a", 0, 0.3191, 0.3826], ["Rh", "2b", 0.5, 0.1831, 0.6926], ["Pd", "2b", 0.5, 0.4419, 0.0842], ["Sb", "2a", 0, 0.3593, 0.8086], ["Sb", "2b", 0.5, 0.1333, 0.2699]], "relaxed_in": "r²SCAN", "starting_structure": "a guess, made by putting other elements into another crystal's structure, and relaxing or resizing it with learned potentials"}, "values": {"sites": {"Sb1": {"isomer_shift_mm_per_s": 2.53, "quadrupole_coupling_mm_per_s": 3.85, "Vzz_1e21_V_per_m2": -8.79, "asymmetry": 0.78, "Vzz_axis": "towards a neighbouring Rh"}, "Sb2": {"isomer_shift_mm_per_s": 2.67, "quadrupole_coupling_mm_per_s": -5.17, "Vzz_1e21_V_per_m2": 11.8, "asymmetry": 0.55, "Vzz_axis": "at 67° to its shortest bond (to Rh)"}}, "mean_isomer_shift_mm_per_s": 2.6}, "ground_state": {"method": "r²SCAN", "program": "dft", "energy_above_hull_meV_per_atom": 11, "magnetic_order": "none"}, "notes_on_the_results": {"notes": ["By Löwdin's projections, Sb1's valence shell holds 1.49 s and 3.26 p electrons, of which the p orbital along the axis of Vzz holds 1.11 electrons, and the two across it 1.07 each on average; Sb2's valence shell holds 1.48 s and 3.23 p electrons, of which the p orbital along the axis of Vzz holds 1.03 electrons, and the two across it 1.10 each on average. These counts move charge from anions to cations, so they compare only between sites with like neighbours, and to about 0.03 electron. In our tests an imbalance of under 0.2 electron followed the gradient poorly. In a few test crystals an s electron was worth about −19 mm/s of shift, and a p electron +1."]}, "run_times": {"this_property": ["r²SCAN single point with electric field gradients (12 atoms, 924 k-points): 24 s on 16 vCPUs (AMD EPYC).", "r²SCAN single point with electric field gradients (12 atoms, 432 k-points): 63 s on 4 vCPUs (AMD EPYC).", "r²SCAN single point (12 atoms, 432 k-points): 95 s on 4 vCPUs (AMD EPYC).", "Together these used 17 vCPU-minutes."]}}